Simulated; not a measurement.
{"material": "amorphous Dy₀.₇Hf₀.₃O₁.₂N₀.₃ on GaN", "family": "amorphous insulators on GaN and silicon carbide", "design": {"channel": "GaN", "host": "Dy", "guest": "Hf", "share": 0.3, "nitrogen": 0.2}, "what": "one periodic stack of amorphous Dy₀.₇Hf₀.₃O₁.₂N₀.₃ and GaN(0001), with two interfaces", "formula": "Dy30Ga120Hf13H18N134O59", "method": "Quenched from the melt with the learned potential PET-MAD, and partly relaxed in r²SCAN (our DFT code) with the channel's inner planes held. The barriers use this stack's line-up, HSE06 edges for the channel, and dielectric-dependent PBE0 edges for the vibrating glass. The channel is two mirrored halves, whose backs are capped with hydrogen and face each other across a gap.", "check_against_measurements": {"summary": "Barriers for holes were compared with 18 photoemission values from three groups, mostly of simple oxides on GaN. A change of insulator within one group's values was 0.63 eV off, against 1.03 eV for predicting no change, but among the metal oxides alone it was hardly better than predicting no change. Barriers for electrons failed the same check (1.6 eV off, no better than no change), and oxynitrides, the interface's own dipole and the other properties are unchecked.", "properties": {"barrier for holes": {"bar": "missed, with an error in a change of 0.63 eV, where 0.5 was allowed and predicting no change gives 1.03", "least_change_taken_as_resolved": "0.65 eV"}}, "failed": {"barrier for electrons": "an error in a change of 1.63 eV, against a bar of 0.50 and 1.60 for predicting no change"}}, "known_limit": "Against 12 measured cases on GaN and SiC, ten of this method's conduction edges were within about 0.8 eV, as often high as low. MgO's was about 3 eV too low, and that of an oxide of Al and Ti 1.5 eV too high. So a change in the barrier for electrons between insulators was no better than predicting none. Where our DFT code holds a lanthanide's 4f shell in the core, it uses pslibrary's PAW files with an added f projector. That projector was set by agreement with VASP, so a repeat in VASP isn't wholly independent.", "caveats": ["The learned potential treated Dy as Y. DFT has Dy with its 4f shell in the core, so the edges leave out any 4f levels.", "By our own rule, a cell is partly crystallised if its cations' strongest Bragg peak is over half a perfect crystal's. Glassy ones have 0.15 to 0.4 of it, and some lie between.", "The hybrid's gaps of these glasses can miss those of real films by about 2 eV either way. Silica's is 9.9 eV against a measured 8.9 (Afanas'ev and Stesmans, 2000), and MgO's barriers on GaN are 2.3 eV for holes and 0.1 for electrons, against a measured 1.2 and 2.8 (Supardan and colleagues, 2019)."], "quench_ps": 13.8, "partly_crystallised": false, "strongest_bragg_peak_of_the_cations": 0.379, "barriers_ev": {"electrons": 1.03, "holes": 0.054}, "r2scan_gap_at_one_k_point_ev": 1.552, "largest_force_left_ev_angstrom": 0.11, "structure_from_learned_potential": {"lattice_angstrom": [[9.567, 5.524, 0.0], [-9.567, 5.524, 0.0], [0.0, 0.0, 47.722]], "sites_fractional": [["Ga", 0.9983, 0.4946, 0.5899], ["Ga", 0.1662, 0.8253, 0.5889], ["Ga", 0.0064, 0.0087, 0.591], ["Ga", 0.1839, 0.3369, 0.5878], ["Ga", 0.3374, 0.6701, 0.587], ["Ga", 0.3308, 0.16, 0.588], ["Ga", 0.5024, 0.5025, 0.5789], ["Ga", 0.6691, 0.8345, 0.5896], ["Ga", 0.5037, 0.999, 0.5905], ["Ga", 0.6702, 0.3363, 0.5926], ["Ga", 0.8405, 0.6717, 0.589], ["Ga", 0.8392, 0.1666, 0.5811], ["N", 0.1661, 0.6607, 0.5742], ["N", 0.3367, 0.9955, 0.5755], ["N", 0.1709, 0.1666, 0.5736], ["N", 0.3383, 0.5071, 0.5722], ["N", 0.5048, 0.8364, 0.5747], ["N", 0.5007, 0.3321, 0.5752], ["N", 0.672, 0.6701, 0.5746], ["N", 0.8343, 0.9969, 0.5743], ["N", 0.6699, 0.1687, 0.576], ["N", 0.8332, 0.5003, 0.5754], ["N", 0.0057, 0.8392, 0.5755], ["N", 0.0097, 0.3323, 0.5748], ["Ga", 0.1661, 0.6661, 0.5337], ["Ga", 0.3333, 0.9983, 0.5343], ["Ga", 0.1665, 0.1658, 0.5335], ["Ga", 0.3318, 0.501, 0.5317], ["Ga", 0.5008, 0.8342, 0.5339], ["Ga", 0.5001, 0.3306, 0.5332], ["Ga", 0.6701, 0.6697, 0.5328], ["Ga", 0.834, 0.998, 0.5331], ["Ga", 0.665, 0.1668, 0.5338], ["Ga", 0.8333, 0.5, 0.5346], ["Ga", 0.0016, 0.8348, 0.5345], ["Ga", 0.003, 0.3355, 0.5332], ["N", 0.0, 0.5, 0.5201], ["N", 0.1667, 0.8333, 0.5201], ["N", 0.0, 0.0, 0.5201], ["N", 0.1667, 0.3333, 0.5201], ["N", 0.3333, 0.6667, 0.5201], ["N", 0.3333, 0.1667, 0.5201], ["N", 0.5, 0.5, 0.5201], ["N", 0.6667, 0.8333, 0.5201], ["N", 0.5, 0.0, 0.5201], ["N", 0.6667, 0.3333, 0.5201], ["N", 0.8333, 0.6667, 0.5201], ["N", 0.8333, 0.1667, 0.5201], ["Ga", 0.0, 0.5, 0.4791], ["Ga", 0.1667, 0.8333, 0.4791], ["Ga", 0.0, 0.0, 0.4791], ["Ga", 0.1667, 0.3333, 0.4791], ["Ga", 0.3333, 0.6667, 0.4791], ["Ga", 0.3333, 0.1667, 0.4791], ["Ga", 0.5, 0.5, 0.4791], ["Ga", 0.6667, 0.8333, 0.4791], ["Ga", 0.5, 0.0, 0.4791], ["Ga", 0.6667, 0.3333, 0.4791], ["Ga", 0.8333, 0.6667, 0.4791], ["Ga", 0.8333, 0.1667, 0.4791], ["N", 0.1667, 0.6667, 0.4657], ["N", 0.3333, 1.0, 0.4657], ["N", 0.1667, 0.1667, 0.4657], ["N", 0.3333, 0.5, 0.4657], ["N", 0.5, 0.8333, 0.4657], ["N", 0.5, 0.3333, 0.4657], ["N", 0.6667, 0.6667, 0.4657], ["N", 0.8333, 1.0, 0.4657], ["N", 0.6667, 0.1667, 0.4657], ["N", 0.8333, 0.5, 0.4657], ["N", 0.0, 0.8333, 0.4657], ["N", 1.0, 0.3333, 0.4657], ["Ga", 0.1667, 0.6667, 0.4247], ["Ga", 0.3333, 1.0, 0.4247], ["Ga", 0.1667, 0.1667, 0.4247], ["Ga", 0.3333, 0.5, 0.4247], ["Ga", 0.5, 0.8333, 0.4247], ["Ga", 0.5, 0.3333, 0.4247], ["Ga", 0.6667, 0.6667, 0.4247], ["Ga", 0.8333, 1.0, 0.4247], ["Ga", 0.6667, 0.1667, 0.4247], ["Ga", 0.8333, 0.5, 0.4247], ["Ga", 0.0, 0.8333, 0.4247], ["Ga", 1.0, 0.3333, 0.4247], ["N", 0.0, 0.5, 0.4113], ["N", 0.1667, 0.8333, 0.4113], ["N", 0.0, 0.0, 0.4113], ["N", 0.1667, 0.3333, 0.4113], ["N", 0.3333, 0.6667, 0.4113], ["N", 0.3333, 0.1667, 0.4113], ["N", 0.5, 0.5, 0.4113], ["N", 0.6667, 0.8333, 0.4113], ["N", 0.5, 0.0, 0.4113], ["N", 0.6667, 0.3333, 0.4113], ["N", 0.8333, 0.6667, 0.4113], ["N", 0.8333, 0.1667, 0.4113], ["Ga", 0.0, 0.5, 0.3702], ["Ga", 0.1667, 0.8333, 0.3702], ["Ga", 0.0, 0.0, 0.3702], ["Ga", 0.1667, 0.3333, 0.3702], ["Ga", 0.3333, 0.6667, 0.3702], ["Ga", 0.3333, 0.1667, 0.3702], ["Ga", 0.5, 0.5, 0.3702], ["Ga", 0.6667, 0.8333, 0.3702], ["Ga", 0.5, 0.0, 0.3702], ["Ga", 0.6667, 0.3333, 0.3702], ["Ga", 0.8333, 0.6667, 0.3702], ["Ga", 0.8333, 0.1667, 0.3702], ["N", 0.1667, 0.6667, 0.3568], ["N", 0.3333, 1.0, 0.3568], ["N", 0.1667, 0.1667, 0.3568], ["N", 0.3333, 0.5, 0.3568], ["N", 0.5, 0.8333, 0.3568], ["N", 0.5, 0.3333, 0.3568], ["N", 0.6667, 0.6667, 0.3568], ["N", 0.8333, 1.0, 0.3568], ["N", 0.6667, 0.1667, 0.3568], ["N", 0.8333, 0.5, 0.3568], ["N", 0.0, 0.8333, 0.3568], ["N", 1.0, 0.3333, 0.3568], ["H", 0.3333, 1.0, 0.3355], ["H", 0.1667, 0.1667, 0.3355], ["H", 0.3333, 0.5, 0.3355], ["H", 0.5, 0.8333, 0.3355], ["H", 0.6667, 0.6667, 0.3355], ["H", 0.6667, 0.1667, 0.3355], ["H", 0.8333, 0.5, 0.3355], ["H", 0.0, 0.8333, 0.3355], ["H", 1.0, 0.3333, 0.3355], ["Ga", 0.9983, 0.5021, 0.9944], ["Ga", 0.1756, 0.8322, 0.9981], ["Ga", 0.9933, 0.9974, 0.9976], ["Ga", 0.1664, 0.3343, 0.0008], ["Ga", 0.3532, 0.674, 0.9988], ["Ga", 0.3282, 0.1663, 0.9986], ["Ga", 0.4986, 0.5025, 0.006], ["Ga", 0.6422, 0.8219, 0.9985], ["Ga", 0.5017, 0.0031, 0.0006], ["Ga", 0.6684, 0.3363, 0.0011], ["Ga", 0.8309, 0.6645, 0.0008], ["Ga", 0.8317, 0.1646, 0.0065], ["N", 0.1729, 0.6613, 0.011], ["N", 0.3351, 0.0048, 0.0129], ["N", 0.162, 0.1647, 0.0132], ["N", 0.332, 0.5, 0.0147], ["N", 0.4977, 0.842, 0.0166], ["N", 0.4974, 0.3332, 0.0134], ["N", 0.6663, 0.6691, 0.0142], ["N", 0.821, 0.9904, 0.0122], ["N", 0.6675, 0.17, 0.0144], ["N", 0.836, 0.5011, 0.0135], ["N", 0.0019, 0.8321, 0.012], ["N", 0.9982, 0.3349, 0.0126], ["Ga", 0.1676, 0.6658, 0.0526], ["Ga", 0.3331, 1.0, 0.0539], ["Ga", 0.1662, 0.1659, 0.0539], ["Ga", 0.3322, 0.5007, 0.0554], ["Ga", 0.4996, 0.8342, 0.0557], ["Ga", 0.4991, 0.3318, 0.0549], ["Ga", 0.6682, 0.6684, 0.0552], ["Ga", 0.8319, 0.9967, 0.0542], ["Ga", 0.6652, 0.1663, 0.0554], ["Ga", 0.8351, 0.5005, 0.0541], ["Ga", 0.0014, 0.8336, 0.0534], ["Ga", 0.0012, 0.3361, 0.0544], ["N", 0.0, 0.5, 0.0678], ["N", 0.1667, 0.8333, 0.0678], ["N", 0.0, 0.0, 0.0678], ["N", 0.1667, 0.3333, 0.0678], ["N", 0.3333, 0.6667, 0.0678], ["N", 0.3333, 0.1667, 0.0678], ["N", 0.5, 0.5, 0.0678], ["N", 0.6667, 0.8333, 0.0678], ["N", 0.5, 0.0, 0.0678], ["N", 0.6667, 0.3333, 0.0678], ["N", 0.8333, 0.6667, 0.0678], ["N", 0.8333, 0.1667, 0.0678], ["Ga", 0.0, 0.5, 0.1088], ["Ga", 0.1667, 0.8333, 0.1088], ["Ga", 0.0, 0.0, 0.1088], ["Ga", 0.1667, 0.3333, 0.1088], ["Ga", 0.3333, 0.6667, 0.1088], ["Ga", 0.3333, 0.1667, 0.1088], ["Ga", 0.5, 0.5, 0.1088], ["Ga", 0.6667, 0.8333, 0.1088], ["Ga", 0.5, 0.0, 0.1088], ["Ga", 0.6667, 0.3333, 0.1088], ["Ga", 0.8333, 0.6667, 0.1088], ["Ga", 0.8333, 0.1667, 0.1088], ["N", 0.1667, 0.6667, 0.1223], ["N", 0.3333, 1.0, 0.1223], ["N", 0.1667, 0.1667, 0.1223], ["N", 0.3333, 0.5, 0.1223], ["N", 0.5, 0.8333, 0.1223], ["N", 0.5, 0.3333, 0.1223], ["N", 0.6667, 0.6667, 0.1223], ["N", 0.8333, 1.0, 0.1223], ["N", 0.6667, 0.1667, 0.1223], ["N", 0.8333, 0.5, 0.1223], ["N", 0.0, 0.8333, 0.1223], ["N", 1.0, 0.3333, 0.1223], ["Ga", 0.1667, 0.6667, 0.1633], ["Ga", 0.3333, 1.0, 0.1633], ["Ga", 0.1667, 0.1667, 0.1633], ["Ga", 0.3333, 0.5, 0.1633], ["Ga", 0.5, 0.8333, 0.1633], ["Ga", 0.5, 0.3333, 0.1633], ["Ga", 0.6667, 0.6667, 0.1633], ["Ga", 0.8333, 1.0, 0.1633], ["Ga", 0.6667, 0.1667, 0.1633], ["Ga", 0.8333, 0.5, 0.1633], ["Ga", 0.0, 0.8333, 0.1633], ["Ga", 1.0, 0.3333, 0.1633], ["N", 0.0, 0.5, 0.1767], ["N", 0.1667, 0.8333, 0.1767], ["N", 0.0, 0.0, 0.1767], ["N", 0.1667, 0.3333, 0.1767], ["N", 0.3333, 0.6667, 0.1767], ["N", 0.3333, 0.1667, 0.1767], ["N", 0.5, 0.5, 0.1767], ["N", 0.6667, 0.8333, 0.1767], ["N", 0.5, 0.0, 0.1767], ["N", 0.6667, 0.3333, 0.1767], ["N", 0.8333, 0.6667, 0.1767], ["N", 0.8333, 0.1667, 0.1767], ["Ga", 0.0, 0.5, 0.2177], ["Ga", 0.1667, 0.8333, 0.2177], ["Ga", 0.0, 0.0, 0.2177], ["Ga", 0.1667, 0.3333, 0.2177], ["Ga", 0.3333, 0.6667, 0.2177], ["Ga", 0.3333, 0.1667, 0.2177], ["Ga", 0.5, 0.5, 0.2177], ["Ga", 0.6667, 0.8333, 0.2177], ["Ga", 0.5, 0.0, 0.2177], ["Ga", 0.6667, 0.3333, 0.2177], ["Ga", 0.8333, 0.6667, 0.2177], ["Ga", 0.8333, 0.1667, 0.2177], ["N", 0.1667, 0.6667, 0.2311], ["N", 0.3333, 1.0, 0.2311], ["N", 0.1667, 0.1667, 0.2311], ["N", 0.3333, 0.5, 0.2311], ["N", 0.5, 0.8333, 0.2311], ["N", 0.5, 0.3333, 0.2311], ["N", 0.6667, 0.6667, 0.2311], ["N", 0.8333, 1.0, 0.2311], ["N", 0.6667, 0.1667, 0.2311], ["N", 0.8333, 0.5, 0.2311], ["N", 0.0, 0.8333, 0.2311], ["N", 1.0, 0.3333, 0.2311], ["H", 0.3333, 1.0, 0.2525], ["H", 0.1667, 0.1667, 0.2525], ["H", 0.3333, 0.5, 0.2525], ["H", 0.5, 0.8333, 0.2525], ["H", 0.6667, 0.6667, 0.2525], ["H", 0.6667, 0.1667, 0.2525], ["H", 0.8333, 0.5, 0.2525], ["H", 0.0, 0.8333, 0.2525], ["H", 1.0, 0.3333, 0.2525], ["Hf", 0.7568, 0.2137, 0.769], ["O", 0.2988, 0.3074, 0.6801], ["O", 0.5942, 0.3382, 0.8357], ["Dy", 0.2223, 0.0227, 0.7572], ["N", 0.5049, 0.5177, 0.7325], ["O", 0.497, 0.5227, 0.9065], ["O", 0.8621, 0.0915, 0.7783], ["O", 0.0964, 0.3047, 0.9066], ["Dy", 0.1499, 0.4861, 0.9346], ["O", 0.051, 0.0776, 0.7438], ["Dy", 0.4917, 0.1555, 0.9372], ["N", 0.8593, 0.6207, 0.8184], ["Dy", 0.6484, 0.6882, 0.9343], ["O", 0.2661, 0.5379, 0.8512], ["Dy", 0.3018, 0.9801, 0.6532], ["O", 0.3103, 0.6701, 0.9129], ["Dy", 0.7922, 0.0235, 0.8216], ["O", 0.4067, 0.9671, 0.9101], ["O", 0.0623, 0.9178, 0.852], ["Dy", 0.8233, 0.5182, 0.6549], ["O", 0.1716, 0.7949, 0.6271], ["N", 0.1821, 0.4512, 0.73], ["O", 0.2791, 0.3102, 0.8551], ["O", 0.9205, 0.2203, 0.6793], ["N", 0.9824, 0.132, 0.8489], ["Hf", 0.5081, 0.8102, 0.6525], ["Dy", 0.0767, 0.2803, 0.7617], ["O", 0.6596, 0.8283, 0.6278], ["N", 0.6077, 0.8346, 0.9104], ["O", 0.7317, 0.8178, 0.7941], ["O", 0.3667, 0.1072, 0.8584], ["O", 0.6173, 0.0751, 0.7375], ["Dy", 0.0439, 0.7612, 0.707], ["Dy", 0.7986, 0.0499, 0.7099], ["Dy", 0.106, 0.2472, 0.654], ["O", 0.5436, 0.5599, 0.85], ["O", 0.6156, 0.3241, 0.9059], ["O", 0.5304, 0.0089, 0.9624], ["Dy", 0.3649, 0.475, 0.8193], ["O", 0.7802, 0.3524, 0.6903], ["Hf", 0.9989, 0.4121, 0.7026], ["O", 0.7275, 0.8456, 0.7367], ["O", 0.1053, 0.9273, 0.6747], ["O", 0.6108, 0.9674, 0.6836], ["Dy", 0.5765, 0.3131, 0.7101], ["Dy", 0.4709, 0.3422, 0.77], ["O", 0.8566, 0.6909, 0.6837], ["Dy", 0.1448, 0.5801, 0.8203], ["Hf", 0.3384, 0.476, 0.7027], ["Dy", 0.8126, 0.379, 0.8291], ["O", 0.6533, 0.3243, 0.9632], ["N", 0.9899, 0.4735, 0.6284], ["Dy", 0.1526, 0.1734, 0.9376], ["Dy", 0.2217, 0.6565, 0.7515], ["O", 0.2667, 0.366, 0.6226], ["N", 0.0004, 0.0449, 0.6288], ["Dy", 0.681, 0.1785, 0.6574], ["Hf", 0.4521, 0.9387, 0.7123], ["Dy", 0.8863, 0.5598, 0.7679], ["Hf", 0.9252, 0.8721, 0.6532], ["O", 0.1923, 0.8311, 0.9604], ["Hf", 0.7041, 0.6699, 0.8234], ["Hf", 0.0502, 0.7962, 0.8185], ["Dy", 0.5379, 0.6912, 0.7614], ["Dy", 0.0123, 0.8296, 0.9426], ["N", 0.3579, 0.1249, 0.7958], ["N", 0.6728, 0.1433, 0.8118], ["Hf", 0.1612, 0.6147, 0.6477], ["O", 0.8152, 0.9023, 0.6818], ["O", 0.8448, 0.6959, 0.6273], ["O", 0.1872, 0.3585, 0.9629], ["N", 0.4984, 0.7173, 0.9677], ["O", 0.12, 0.992, 0.9076], ["O", 0.7465, 0.8339, 0.8489], ["Dy", 0.4947, 0.3653, 0.8752], ["O", 0.0346, 0.5963, 0.68], ["O", 0.478, 0.6492, 0.6788], ["O", 0.2569, 0.8761, 0.7313], ["O", 0.9366, 0.7722, 0.7481], ["O", 0.8463, 0.7313, 0.9085], ["O", 0.3489, 0.6745, 0.6262], ["O", 0.4321, 0.7712, 0.7342], ["O", 0.3343, 0.1494, 0.6264], ["O", 0.991, 0.4193, 0.8534], ["O", 0.0084, 0.5677, 0.7326], ["O", 0.8013, 0.6499, 0.9622], ["Hf", 0.4617, 0.8421, 0.9336], ["O", 0.513, 0.9901, 0.63], ["Dy", 0.4521, 0.3574, 0.6441], ["Dy", 0.1782, 0.1254, 0.8275], ["N", 0.9846, 0.9993, 0.9589], ["O", 0.3844, 0.1989, 0.7367], ["O", 0.1167, 0.7168, 0.787], ["O", 0.3317, 0.178, 0.9596], ["O", 0.8963, 0.2583, 0.7351], ["Dy", 0.91, 0.9215, 0.8812], ["Dy", 0.4608, 0.6625, 0.8812], ["Dy", 0.2374, 0.9182, 0.8807], ["O", 0.3366, 0.8163, 0.6761], ["O", 0.6804, 0.3557, 0.7593], ["O", 0.5563, 0.5465, 0.7942], ["O", 0.0464, 0.9498, 0.7949], ["N", 0.6477, 0.331, 0.6312], ["N", 0.9787, 0.4959, 0.9549], ["Dy", 0.7909, 0.4773, 0.9348], ["O", 0.2388, 0.2968, 0.7926], ["N", 0.9324, 0.3972, 0.7894], ["Hf", 0.891, 0.9152, 0.7633], ["O", 0.6013, 0.4647, 0.6783], ["Dy", 0.6724, 0.68, 0.6996], ["Hf", 0.4896, 0.1392, 0.8246], ["Hf", 0.0994, 0.3245, 0.8657], ["O", 0.4833, 0.1185, 0.6848], ["O", 0.173, 0.467, 0.6742], ["O", 0.3187, 0.6097, 0.7903], ["O", 0.1839, 0.7673, 0.8436]]}, "structure_after_r2scan": {"lattice_angstrom": [[9.567, 5.524, 0.0], [-9.567, 5.524, 0.0], [0.0, 0.0, 47.722]], "sites_fractional": [["Ga", 0.997, 0.4945, 0.59], ["Ga", 0.1655, 0.8254, 0.589], ["Ga", 0.004, 0.0079, 0.5911], ["Ga", 0.1811, 0.336, 0.588], ["Ga", 0.3354, 0.6691, 0.5873], ["Ga", 0.3292, 0.1597, 0.5882], ["Ga", 0.501, 0.5018, 0.5792], ["Ga", 0.6669, 0.833, 0.5894], ["Ga", 0.5026, 0.9983, 0.5907], ["Ga", 0.6683, 0.3355, 0.5928], ["Ga", 0.8395, 0.6713, 0.5889], ["Ga", 0.8389, 0.1658, 0.5821], ["N", 0.1654, 0.6611, 0.5742], ["N", 0.3358, 0.9956, 0.5756], ["N", 0.1694, 0.1662, 0.5738], ["N", 0.3367, 0.5063, 0.5724], ["N", 0.5027, 0.8353, 0.5747], ["N", 0.4987, 0.3312, 0.5751], ["N", 0.6708, 0.6691, 0.5745], ["N", 0.8323, 0.9959, 0.5742], ["N", 0.6694, 0.1678, 0.5762], ["N", 0.8321, 0.5001, 0.5754], ["N", 0.0051, 0.8388, 0.5755], ["N", 0.0082, 0.3322, 0.5748], ["Ga", 0.166, 0.6661, 0.5339], ["Ga", 0.3333, 0.9984, 0.5345], ["Ga", 0.1665, 0.1658, 0.5338], ["Ga", 0.3316, 0.501, 0.5321], ["Ga", 0.5005, 0.8342, 0.5341], ["Ga", 0.4999, 0.3304, 0.5334], ["Ga", 0.6701, 0.6696, 0.533], ["Ga", 0.8337, 0.9981, 0.5334], ["Ga", 0.6652, 0.1667, 0.5342], ["Ga", 0.8331, 0.5, 0.5348], ["Ga", 0.0016, 0.8349, 0.5347], ["Ga", 0.0026, 0.3352, 0.5335], ["N", 0.0, 0.5, 0.5201], ["N", 0.1667, 0.8333, 0.5201], ["N", 0.0, 0.0, 0.5201], ["N", 0.1667, 0.3333, 0.5201], ["N", 0.3333, 0.6667, 0.5201], ["N", 0.3333, 0.1667, 0.5201], ["N", 0.5, 0.5, 0.5201], ["N", 0.6667, 0.8333, 0.5201], ["N", 0.5, 0.0, 0.5201], ["N", 0.6667, 0.3333, 0.5201], ["N", 0.8333, 0.6667, 0.5201], ["N", 0.8333, 0.1667, 0.5201], ["Ga", 0.0, 0.5, 0.4791], ["Ga", 0.1667, 0.8333, 0.4791], ["Ga", 0.0, 0.0, 0.4791], ["Ga", 0.1667, 0.3333, 0.4791], ["Ga", 0.3333, 0.6667, 0.4791], ["Ga", 0.3333, 0.1667, 0.4791], ["Ga", 0.5, 0.5, 0.4791], ["Ga", 0.6667, 0.8333, 0.4791], ["Ga", 0.5, 0.0, 0.4791], ["Ga", 0.6667, 0.3333, 0.4791], ["Ga", 0.8333, 0.6667, 0.4791], ["Ga", 0.8333, 0.1667, 0.4791], ["N", 0.1667, 0.6667, 0.4657], ["N", 0.3333, 1.0, 0.4657], ["N", 0.1667, 0.1667, 0.4657], ["N", 0.3333, 0.5, 0.4657], ["N", 0.5, 0.8333, 0.4657], ["N", 0.5, 0.3333, 0.4657], ["N", 0.6667, 0.6667, 0.4657], ["N", 0.8333, 1.0, 0.4657], ["N", 0.6667, 0.1667, 0.4657], ["N", 0.8333, 0.5, 0.4657], ["N", 0.0, 0.8333, 0.4657], ["N", 1.0, 0.3333, 0.4657], ["Ga", 0.1667, 0.6667, 0.4247], ["Ga", 0.3333, 1.0, 0.4247], ["Ga", 0.1667, 0.1667, 0.4247], ["Ga", 0.3333, 0.5, 0.4247], ["Ga", 0.5, 0.8333, 0.4247], ["Ga", 0.5, 0.3333, 0.4247], ["Ga", 0.6667, 0.6667, 0.4247], ["Ga", 0.8333, 1.0, 0.4247], ["Ga", 0.6667, 0.1667, 0.4247], ["Ga", 0.8333, 0.5, 0.4247], ["Ga", 0.0, 0.8333, 0.4247], ["Ga", 1.0, 0.3333, 0.4247], ["N", 0.0, 0.5, 0.4113], ["N", 0.1667, 0.8333, 0.4113], ["N", 0.0, 0.0, 0.4113], ["N", 0.1667, 0.3333, 0.4113], ["N", 0.3333, 0.6667, 0.4113], ["N", 0.3333, 0.1667, 0.4113], ["N", 0.5, 0.5, 0.4113], ["N", 0.6667, 0.8333, 0.4113], ["N", 0.5, 0.0, 0.4113], ["N", 0.6667, 0.3333, 0.4113], ["N", 0.8333, 0.6667, 0.4113], ["N", 0.8333, 0.1667, 0.4113], ["Ga", 0.0, 0.5, 0.3702], ["Ga", 0.1667, 0.8333, 0.3702], ["Ga", 0.0, 0.0, 0.3702], ["Ga", 0.1667, 0.3333, 0.3702], ["Ga", 0.3333, 0.6667, 0.3702], ["Ga", 0.3333, 0.1667, 0.3702], ["Ga", 0.5, 0.5, 0.3702], ["Ga", 0.6667, 0.8333, 0.3702], ["Ga", 0.5, 0.0, 0.3702], ["Ga", 0.6667, 0.3333, 0.3702], ["Ga", 0.8333, 0.6667, 0.3702], ["Ga", 0.8333, 0.1667, 0.3702], ["N", 0.1667, 0.6667, 0.3568], ["N", 0.3333, 1.0, 0.3568], ["N", 0.1667, 0.1667, 0.3568], ["N", 0.3333, 0.5, 0.3568], ["N", 0.5, 0.8333, 0.3568], ["N", 0.5, 0.3333, 0.3568], ["N", 0.6667, 0.6667, 0.3568], ["N", 0.8333, 1.0, 0.3568], ["N", 0.6667, 0.1667, 0.3568], ["N", 0.8333, 0.5, 0.3568], ["N", 0.0, 0.8333, 0.3568], ["N", 1.0, 0.3333, 0.3568], ["H", 0.3333, 1.0, 0.3355], ["H", 0.1667, 0.1667, 0.3355], ["H", 0.3333, 0.5, 0.3355], ["H", 0.5, 0.8333, 0.3355], ["H", 0.6667, 0.6667, 0.3355], ["H", 0.6667, 0.1667, 0.3355], ["H", 0.8333, 0.5, 0.3355], ["H", 0.0, 0.8333, 0.3355], ["H", 1.0, 0.3333, 0.3355], ["Ga", 0.9962, 0.5012, 0.994], ["Ga", 0.1733, 0.8322, 0.9975], ["Ga", 0.9922, 0.9979, 0.9975], ["Ga", 0.1658, 0.3349, 0.0005], ["Ga", 0.3525, 0.6741, 0.9984], ["Ga", 0.3268, 0.1663, 0.9983], ["Ga", 0.497, 0.5019, 0.0055], ["Ga", 0.641, 0.8214, 0.9981], ["Ga", 0.5003, 0.0022, 0.0002], ["Ga", 0.6662, 0.3354, 0.0008], ["Ga", 0.8281, 0.6635, 0.0007], ["Ga", 0.8305, 0.1647, 0.0058], ["N", 0.1717, 0.6619, 0.0105], ["N", 0.3338, 0.0044, 0.0126], ["N", 0.1614, 0.1654, 0.0131], ["N", 0.3313, 0.5007, 0.0145], ["N", 0.4967, 0.8415, 0.0163], ["N", 0.4958, 0.3329, 0.0132], ["N", 0.6643, 0.6686, 0.0141], ["N", 0.8199, 0.9907, 0.0121], ["N", 0.6659, 0.1693, 0.0141], ["N", 0.8339, 0.5003, 0.0133], ["N", 0.9999, 0.8314, 0.0119], ["N", 0.9973, 0.3346, 0.0125], ["Ga", 0.1676, 0.6658, 0.0523], ["Ga", 0.333, 1.0, 0.0536], ["Ga", 0.1662, 0.166, 0.0538], ["Ga", 0.332, 0.5007, 0.0552], ["Ga", 0.4995, 0.8343, 0.0554], ["Ga", 0.4989, 0.3319, 0.0546], ["Ga", 0.668, 0.6684, 0.055], ["Ga", 0.8316, 0.9968, 0.054], ["Ga", 0.665, 0.1663, 0.0551], ["Ga", 0.835, 0.5005, 0.0539], ["Ga", 0.0012, 0.8334, 0.0531], ["Ga", 0.001, 0.3359, 0.0541], ["N", 0.0, 0.5, 0.0678], ["N", 0.1667, 0.8333, 0.0678], ["N", 0.0, 0.0, 0.0678], ["N", 0.1667, 0.3333, 0.0678], ["N", 0.3333, 0.6667, 0.0678], ["N", 0.3333, 0.1667, 0.0678], ["N", 0.5, 0.5, 0.0678], ["N", 0.6667, 0.8333, 0.0678], ["N", 0.5, 0.0, 0.0678], ["N", 0.6667, 0.3333, 0.0678], ["N", 0.8333, 0.6667, 0.0678], ["N", 0.8333, 0.1667, 0.0678], ["Ga", 0.0, 0.5, 0.1088], ["Ga", 0.1667, 0.8333, 0.1088], ["Ga", 0.0, 0.0, 0.1088], ["Ga", 0.1667, 0.3333, 0.1088], ["Ga", 0.3333, 0.6667, 0.1088], ["Ga", 0.3333, 0.1667, 0.1088], ["Ga", 0.5, 0.5, 0.1088], ["Ga", 0.6667, 0.8333, 0.1088], ["Ga", 0.5, 0.0, 0.1088], ["Ga", 0.6667, 0.3333, 0.1088], ["Ga", 0.8333, 0.6667, 0.1088], ["Ga", 0.8333, 0.1667, 0.1088], ["N", 0.1667, 0.6667, 0.1223], ["N", 0.3333, 1.0, 0.1223], ["N", 0.1667, 0.1667, 0.1223], ["N", 0.3333, 0.5, 0.1223], ["N", 0.5, 0.8333, 0.1223], ["N", 0.5, 0.3333, 0.1223], ["N", 0.6667, 0.6667, 0.1223], ["N", 0.8333, 1.0, 0.1223], ["N", 0.6667, 0.1667, 0.1223], ["N", 0.8333, 0.5, 0.1223], ["N", 0.0, 0.8333, 0.1223], ["N", 1.0, 0.3333, 0.1223], ["Ga", 0.1667, 0.6667, 0.1633], ["Ga", 0.3333, 1.0, 0.1633], ["Ga", 0.1667, 0.1667, 0.1633], ["Ga", 0.3333, 0.5, 0.1633], ["Ga", 0.5, 0.8333, 0.1633], ["Ga", 0.5, 0.3333, 0.1633], ["Ga", 0.6667, 0.6667, 0.1633], ["Ga", 0.8333, 1.0, 0.1633], ["Ga", 0.6667, 0.1667, 0.1633], ["Ga", 0.8333, 0.5, 0.1633], ["Ga", 0.0, 0.8333, 0.1633], ["Ga", 1.0, 0.3333, 0.1633], ["N", 0.0, 0.5, 0.1767], ["N", 0.1667, 0.8333, 0.1767], ["N", 0.0, 0.0, 0.1767], ["N", 0.1667, 0.3333, 0.1767], ["N", 0.3333, 0.6667, 0.1767], ["N", 0.3333, 0.1667, 0.1767], ["N", 0.5, 0.5, 0.1767], ["N", 0.6667, 0.8333, 0.1767], ["N", 0.5, 0.0, 0.1767], ["N", 0.6667, 0.3333, 0.1767], ["N", 0.8333, 0.6667, 0.1767], ["N", 0.8333, 0.1667, 0.1767], ["Ga", 0.0, 0.5, 0.2177], ["Ga", 0.1667, 0.8333, 0.2177], ["Ga", 0.0, 0.0, 0.2177], ["Ga", 0.1667, 0.3333, 0.2177], ["Ga", 0.3333, 0.6667, 0.2177], ["Ga", 0.3333, 0.1667, 0.2177], ["Ga", 0.5, 0.5, 0.2177], ["Ga", 0.6667, 0.8333, 0.2177], ["Ga", 0.5, 0.0, 0.2177], ["Ga", 0.6667, 0.3333, 0.2177], ["Ga", 0.8333, 0.6667, 0.2177], ["Ga", 0.8333, 0.1667, 0.2177], ["N", 0.1667, 0.6667, 0.2311], ["N", 0.3333, 1.0, 0.2311], ["N", 0.1667, 0.1667, 0.2311], ["N", 0.3333, 0.5, 0.2311], ["N", 0.5, 0.8333, 0.2311], ["N", 0.5, 0.3333, 0.2311], ["N", 0.6667, 0.6667, 0.2311], ["N", 0.8333, 1.0, 0.2311], ["N", 0.6667, 0.1667, 0.2311], ["N", 0.8333, 0.5, 0.2311], ["N", 0.0, 0.8333, 0.2311], ["N", 1.0, 0.3333, 0.2311], ["H", 0.3333, 1.0, 0.2525], ["H", 0.1667, 0.1667, 0.2525], ["H", 0.3333, 0.5, 0.2525], ["H", 0.5, 0.8333, 0.2525], ["H", 0.6667, 0.6667, 0.2525], ["H", 0.6667, 0.1667, 0.2525], ["H", 0.8333, 0.5, 0.2525], ["H", 0.0, 0.8333, 0.2525], ["H", 1.0, 0.3333, 0.2525], ["Hf", 0.7487, 0.2096, 0.7687], ["O", 0.2962, 0.307, 0.6805], ["O", 0.582, 0.3291, 0.8352], ["Dy", 0.2148, 0.0219, 0.757], ["N", 0.4993, 0.5153, 0.7326], ["O", 0.4862, 0.5171, 0.906], ["O", 0.8542, 0.0877, 0.7781], ["O", 0.0874, 0.2999, 0.9067], ["Dy", 0.1458, 0.4816, 0.9342], ["O", 0.0422, 0.076, 0.7437], ["Dy", 0.4855, 0.1522, 0.9369], ["N", 0.8505, 0.616, 0.8184], ["Dy", 0.6383, 0.679, 0.9337], ["O", 0.2582, 0.533, 0.8512], ["Dy", 0.2973, 0.9798, 0.6538], ["O", 0.307, 0.6675, 0.9128], ["Dy", 0.7846, 0.0188, 0.8213], ["O", 0.4032, 0.9652, 0.9092], ["O", 0.0495, 0.9091, 0.8524], ["Dy", 0.8187, 0.5172, 0.6553], ["O", 0.1707, 0.7958, 0.6271], ["N", 0.1742, 0.4479, 0.7301], ["O", 0.2709, 0.3057, 0.8553], ["O", 0.9141, 0.2177, 0.6794], ["N", 0.975, 0.1268, 0.8489], ["Hf", 0.5044, 0.8091, 0.6526], ["Dy", 0.0684, 0.2776, 0.7625], ["O", 0.6518, 0.8203, 0.6275], ["N", 0.6044, 0.8294, 0.9096], ["O", 0.7255, 0.8147, 0.794], ["O", 0.3507, 0.0999, 0.8579], ["O", 0.6113, 0.0706, 0.7371], ["Dy", 0.0386, 0.759, 0.7072], ["Dy", 0.7924, 0.0472, 0.7104], ["Dy", 0.1021, 0.2443, 0.6552], ["O", 0.5348, 0.552, 0.8498], ["O", 0.6085, 0.3223, 0.906], ["O", 0.5255, 0.0061, 0.9619], ["Dy", 0.3552, 0.4685, 0.819], ["O", 0.773, 0.3507, 0.6902], ["Hf", 0.993, 0.4097, 0.703], ["O", 0.7213, 0.8427, 0.7366], ["O", 0.0999, 0.9266, 0.6745], ["O", 0.6056, 0.9657, 0.6836], ["Dy", 0.5695, 0.3133, 0.7101], ["Dy", 0.4673, 0.3382, 0.7706], ["O", 0.8522, 0.6909, 0.6836], ["Dy", 0.1352, 0.5755, 0.8208], ["Hf", 0.3332, 0.4751, 0.7033], ["Dy", 0.8034, 0.372, 0.829], ["O", 0.6475, 0.3222, 0.963], ["N", 0.9872, 0.4737, 0.6283], ["Dy", 0.1476, 0.1701, 0.937], ["Dy", 0.2145, 0.6534, 0.7521], ["O", 0.2605, 0.364, 0.6231], ["N", 0.9927, 0.0443, 0.6287], ["Dy", 0.6739, 0.1763, 0.6584], ["Hf", 0.4458, 0.9352, 0.7124], ["Dy", 0.8793, 0.5566, 0.7679], ["Hf", 0.9192, 0.8708, 0.6532], ["O", 0.1858, 0.8338, 0.9597], ["Hf", 0.6949, 0.6652, 0.8233], ["Hf", 0.0406, 0.791, 0.8187], ["Dy", 0.5326, 0.6894, 0.7615], ["Dy", 0.0024, 0.8274, 0.9424], ["N", 0.3544, 0.12, 0.7954], ["N", 0.6658, 0.1388, 0.8115], ["Hf", 0.1575, 0.6134, 0.6482], ["O", 0.8074, 0.9008, 0.6813], ["O", 0.8442, 0.6961, 0.6271], ["O", 0.1863, 0.3573, 0.9626], ["N", 0.4972, 0.716, 0.9672], ["O", 0.1095, 0.9872, 0.9076], ["O", 0.7329, 0.8276, 0.849], ["Dy", 0.4847, 0.3591, 0.8748], ["O", 0.0286, 0.5942, 0.68], ["O", 0.4741, 0.6479, 0.6789], ["O", 0.2522, 0.8761, 0.7312], ["O", 0.9297, 0.7694, 0.7476], ["O", 0.8363, 0.7246, 0.9081], ["O", 0.3447, 0.6737, 0.6263], ["O", 0.4235, 0.7658, 0.7339], ["O", 0.3299, 0.1482, 0.6265], ["O", 0.9821, 0.4135, 0.8536], ["O", 0.0023, 0.5653, 0.7326], ["O", 0.795, 0.646, 0.9622], ["Hf", 0.4601, 0.8404, 0.9325], ["O", 0.5102, 0.9889, 0.6301], ["Dy", 0.4474, 0.357, 0.6443], ["Dy", 0.1729, 0.1187, 0.8284], ["N", 0.9801, 0.9989, 0.959], ["O", 0.3775, 0.198, 0.7368], ["O", 0.1069, 0.7116, 0.7872], ["O", 0.3274, 0.1772, 0.9593], ["O", 0.8896, 0.2562, 0.7351], ["Dy", 0.8978, 0.9158, 0.8811], ["Dy", 0.4546, 0.6575, 0.8804], ["Dy", 0.2266, 0.912, 0.881], ["O", 0.332, 0.8147, 0.6759], ["O", 0.6747, 0.353, 0.7584], ["O", 0.5475, 0.5438, 0.794], ["O", 0.0396, 0.9463, 0.7951], ["N", 0.643, 0.3297, 0.6313], ["N", 0.9736, 0.4902, 0.9546], ["Dy", 0.7865, 0.4745, 0.9347], ["O", 0.2299, 0.2872, 0.7931], ["N", 0.9244, 0.3932, 0.7895], ["Hf", 0.8848, 0.9122, 0.7635], ["O", 0.5986, 0.4657, 0.678], ["Dy", 0.6678, 0.6795, 0.6998], ["Hf", 0.4799, 0.1295, 0.8248], ["Hf", 0.0911, 0.3188, 0.8658], ["O", 0.4782, 0.1177, 0.6849], ["O", 0.1679, 0.4646, 0.6744], ["O", 0.3072, 0.6027, 0.7905], ["O", 0.1772, 0.7651, 0.8436]]}, "definitions": "The barrier for holes is the channel's valence edge less the insulator's, and that for electrons is the insulator's conduction edge less the channel's. By our own rule, the glass's valence edge passes over one filled level for every 20 anions, which in oxides usually puts it 0.2 to 0.7 eV under the highest, and with nitrogen can put it further. Its conduction edge passes over up to as many empty levels that are spread over fewer than ten atoms.", "run_times": ["r²SCAN and HSE06 on the channel's crystal in our DFT code (4 atoms): 11 s on 16 vCPUs (Intel Xeon).", "melt, quench and vibrations of the glass with PET-MAD, 6 runs (100 atoms): 1,062 to 2,662 s each on 4 vCPUs (AMD EPYC, Intel Xeon).", "r²SCAN relaxation of the glass in our DFT code, 6 runs (100 atoms): 320 to 620 s each on 16 vCPUs (Intel Xeon).", "levels of the glass in our DFT code, once with HSE06 and twice with dielectric-dependent PBE0, 6 runs (100 atoms): 466 to 800 s each on 16 vCPUs (Intel Xeon).", "melt and quench of the insulator on the channel with PET-MAD, 10 runs (284 atoms): 561 to 2,391 s each on 16 vCPUs (AMD EPYC, Intel Xeon).", "r²SCAN relaxation of the stack in our DFT code, 10 runs (374 atoms): 471 to 1,195 s each on 16 vCPUs (Intel Xeon)."]}